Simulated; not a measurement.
{"formula": "AgNi4S8", "space_group": "F-43m", "property": "magnetocrystalline anisotropy and orbital moments", "method": {"name": "r²SCAN with spin–orbit coupling, by second variation with a local stand-in for r²SCAN's exchange–correlation kernel in the spins' response", "program": "dft", "known_error": "We haven't tested its orbital moments against measurements."}, "notes": ["Orbital moments are means over a site's atoms, within atomic spheres, in second variation, and positive where parallel to the atom's spin.", "The finest k-mesh has 216 points, with 129 empty bands and a smearing of 0.1 eV."], "caution": "The crystal's structure or ground state is in some doubt; see the notes after the results.", "structure": {"cell": {"a": 9.66}, "sites": [["Ag", "4a", 0, 0, 0], ["Ni", "16e", 0.3776, 0.3776, 0.3776], ["S", "16e", 0.1425, 0.1425, 0.1425], ["S", "16e", 0.6115, 0.6115, 0.6115]], "relaxed_in": "r²SCAN", "starting_structure": "a calculated one from the Alexandria database"}, "values": {"anisotropy_constant_MJ_per_m3": null, "orbital_moments_μB": {"spins along a": {"Ni": 0.007}}}, "ground_state": {"method": "r²SCAN", "program": "dft", "energy_above_hull_meV_per_atom": 96, "magnetic_order": "ferromagnetic", "kind_of_order_is_decided_in_this_method": false}, "notes_on_the_results": {"notes": ["Spin–orbit coupling is added to the collinear state by second variation. In r²SCAN the spin moments within atomic spheres are Ni 0.14 μB.", "The crystal and its order are cubic, so to second order in the coupling no direction is favoured. The fourth-order constant that is left isn't calculated. In a metal it is usually some hundredths of a MJ/m³, but can be much more where an atom has a large orbital moment.", "The remaining notes are on the crystal's structure and ground state.", "The magnetic order is undecided, since the lowest states are too close to rank with confidence. DFT often gives a metal weak moments that the real one lacks, so this one's may not be real."]}, "run_times": {"this_property": ["r²SCAN single point with force-theorem magnetic anisotropy (13 atoms, 6×6×6 k-mesh, spin-polarised): 2.0 min on 4 vCPUs (Intel Xeon)."]}}